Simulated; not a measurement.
{"material": "amorphous Hf₀.₇Ga₀.₃O₁.₈₅ on Ga₂AsP", "family": "amorphous insulators on silicon, germanium and other cubic channels", "design": {"channel": "Ga2AsP", "host": "Hf", "guest": "Ga", "share": 0.3, "nitrogen": 0}, "what": "one periodic stack of amorphous Hf₀.₇Ga₀.₃O₁.₈₅ and Ga₂AsP(001), with two interfaces", "formula": "Ga62Hf32As20O97P20", "method": "A stack is periodic, with two abrupt interfaces on Ga₂AsP(001), and has no native oxide, interlayer, hydrogen or fixed charge. Both of the channel's faces end in Ga. The insulator has just enough extra anions to take the electrons of the faces' cut bonds. The channel is an unstrained, ordered cell of eight atoms, and not a random alloy. The insulator was melted and quenched between the faces by the learned potential PET-MAD, with every mass set to 25 u, under restraints that keep the channel whole, its back bonds free of anions, the anions apart and the film unpolarised. Then r²SCAN relaxed it for up to about eight steps at one k-point, with the channel's inner planes held, and lined up the two sides by the potentials at their atoms. The insulator's edges are medians over 6 cells of the glass alone, which PET-MAD quenched and r²SCAN relaxed. They are from PBE0 with 1/ε∞ of exact exchange, in one snapshot of PET-MAD's zero-point and 300 K vibrations. The channel's edges are HSE06's at r²SCAN's lattice, with the valence edge raised as spin–orbit coupling raises r²SCAN's. The code is our DFT code, but for the channel's lattice and spin–orbit shift and the glass's ε∞, which are VASP's.", "check_against_measurements": {"summary": "This method failed its check, against internal photoemission from one group on 12 channels and photoemission from seven groups on silicon. Between channels, a change in the insulator's conduction edge over the channel's valence edge was 0.68 eV off (root mean square), where 0.5 was allowed and predicting no change gives 0.70. A change of insulator was 0.69 eV off for electrons, against 0.64, and 0.87 for holes, against 0.92. Without silica, both were about twice as far off as predicting no change. Against internal photoemission, the conduction edges of insulators other than silica lay 0.5 eV too low on silicon, on average, and 0.5 eV too high on germanium. Barriers for holes were 0.7 eV too high on average, and Al₂O₃'s and HfO₂'s on silicon 0.9 to 2.3 eV too high. Nine of the alloy channels weren't compared, SiGe among them. The channel's gap, which the barrier for electrons subtracts, is unchecked, as are the density, the permittivity and the bonds.", "properties": {}}, "caveats": ["The potential feels no long-range field, and it sets where the ions near the interface end up, and so the interface's dipole. Melting eight pairs again in r²SCAN moved their mean barriers by up to 0.7 eV, and the standard errors leave that out.", "A stack has a gap if r²SCAN gives it over 0.3 eV at its one k-point. The others are averaged in, and the mean is unsound if they are the majority.", "By our own rule, a cell is partly crystallised if its cations' strongest Bragg peak is over half a perfect crystal's. Glassy ones have 0.15 to 0.4 of it, and some lie between.", "The hybrid's gaps of these glasses can miss those of real films by about 2 eV either way. Silica's is 9.9 eV against a measured 8.9 (Afanas'ev and Stesmans, 2000)."], "this_stack": {"electron_barrier_ev": 1.245, "hole_barrier_ev": 2.908, "r2scan_gap_at_one_k_point_ev": 2.03}, "mean_of_all_stacks": {"electron_barrier_ev": 1.272, "hole_barrier_ev": 2.881, "percent_with_a_gap": 100.0}, "partly_crystallised": false, "strongest_bragg_peak_of_the_cations": 0.226, "mean_atom_of_the_channel_faces": {"bonds_to_insulator_anions": 2.062, "bonds_to_insulator_cations": 0.062, "bonds_along_the_face": 0.0, "share_with_under_four_bonds": 0.0}, "largest_force_left_ev_angstrom": 0.518, "quench_ps": 14.1, "structure_from_learned_potential": {"lattice_angstrom": [[11.115, 0.0, 0.0], [0.0, 11.115, 0.0], [0.0, 0.0, 30.734]], "sites_fractional": [["Ga", 0.9987, 0.9963, 0.4463], ["Ga", 0.2169, 0.2218, 0.4509], ["Ga", 0.0093, 0.5013, 0.4418], ["Ga", 0.2252, 0.7255, 0.4453], ["Ga", 0.5146, 0.0021, 0.4561], ["Ga", 0.736, 0.2409, 0.4534], ["Ga", 0.4961, 0.4655, 0.4689], ["Ga", 0.7698, 0.7948, 0.456], ["P", 0.131, 0.3683, 0.4036], ["As", 0.3741, 0.1188, 0.4106], ["P", 0.1223, 0.8708, 0.4049], ["As", 0.3849, 0.6129, 0.4112], ["P", 0.6192, 0.3753, 0.411], ["As", 0.873, 0.1308, 0.4061], ["P", 0.625, 0.8773, 0.4084], ["As", 0.8667, 0.636, 0.4094], ["Ga", 0.0039, 0.2502, 0.3603], ["Ga", 0.2475, 0.9996, 0.3618], ["Ga", 0.9991, 0.7467, 0.3607], ["Ga", 0.2536, 0.5027, 0.362], ["Ga", 0.5027, 0.25, 0.3639], ["Ga", 0.7445, 0.0016, 0.3619], ["Ga", 0.502, 0.7453, 0.3639], ["Ga", 0.7407, 0.5012, 0.3645], ["P", 0.125, 0.125, 0.3164], ["As", 0.375, 0.375, 0.3164], ["P", 0.125, 0.625, 0.3164], ["As", 0.375, 0.875, 0.3164], ["P", 0.625, 0.125, 0.3164], ["As", 0.875, 0.375, 0.3164], ["P", 0.625, 0.625, 0.3164], ["As", 0.875, 0.875, 0.3164], ["Ga", 0.0044, 0.0, 0.2712], ["Ga", 0.2456, 0.25, 0.2712], ["Ga", 0.0044, 0.5, 0.2712], ["Ga", 0.2456, 0.75, 0.2712], ["Ga", 0.5044, 0.0, 0.2712], ["Ga", 0.7456, 0.25, 0.2712], ["Ga", 0.5044, 0.5, 0.2712], ["Ga", 0.7456, 0.75, 0.2712], ["P", 0.125, 0.375, 0.226], ["As", 0.375, 0.125, 0.226], ["P", 0.125, 0.875, 0.226], ["As", 0.375, 0.625, 0.226], ["P", 0.625, 0.375, 0.226], ["As", 0.875, 0.125, 0.226], ["P", 0.625, 0.875, 0.226], ["As", 0.875, 0.625, 0.226], ["Ga", 0.0044, 0.25, 0.1808], ["Ga", 0.2456, 0.0, 0.1808], ["Ga", 0.0044, 0.75, 0.1808], ["Ga", 0.2456, 0.5, 0.1808], ["Ga", 0.5044, 0.25, 0.1808], ["Ga", 0.7456, 0.0, 0.1808], ["Ga", 0.5044, 0.75, 0.1808], ["Ga", 0.7456, 0.5, 0.1808], ["P", 0.125, 0.125, 0.1356], ["As", 0.375, 0.375, 0.1356], ["P", 0.125, 0.625, 0.1356], ["As", 0.375, 0.875, 0.1356], ["P", 0.625, 0.125, 0.1356], ["As", 0.875, 0.375, 0.1356], ["P", 0.625, 0.625, 0.1356], ["As", 0.875, 0.875, 0.1356], ["Ga", 0.998, 0.0077, 0.0879], ["Ga", 0.2437, 0.2476, 0.0884], ["Ga", 0.0071, 0.503, 0.0891], ["Ga", 0.2467, 0.7466, 0.0931], ["Ga", 0.5021, 0.0014, 0.0908], ["Ga", 0.7554, 0.2464, 0.0878], ["Ga", 0.5093, 0.5002, 0.0923], ["Ga", 0.7509, 0.7478, 0.0868], ["P", 0.1252, 0.3784, 0.0399], ["As", 0.3744, 0.1228, 0.043], ["P", 0.1266, 0.8735, 0.0517], ["As", 0.3823, 0.627, 0.0494], ["P", 0.6369, 0.3832, 0.0478], ["As", 0.879, 0.1382, 0.0313], ["P", 0.6219, 0.8845, 0.0437], ["As", 0.8829, 0.617, 0.0402], ["Ga", 0.9907, 0.3069, 0.983], ["Ga", 0.2534, 0.9748, 0.0033], ["Ga", 0.018, 0.7578, 0.0018], ["Ga", 0.2825, 0.48, 0.004], ["Ga", 0.508, 0.2643, 0.007], ["Ga", 0.7033, 0.0398, 0.9942], ["Ga", 0.4854, 0.7672, 0.0003], ["Ga", 0.7385, 0.4918, 0.9907], ["Ga", 0.4268, 0.2769, 0.857], ["O", 0.5255, 0.7551, 0.8153], ["O", 0.1374, 0.4958, 0.7465], ["O", 0.6822, 0.6486, 0.9793], ["O", 0.4841, 0.7353, 0.6701], ["Hf", 0.759, 0.7712, 0.9418], ["O", 0.2551, 0.7553, 0.5063], ["O", 0.2622, 0.054, 0.6641], ["O", 0.3247, 0.4808, 0.5866], ["O", 0.5999, 0.0059, 0.8155], ["O", 0.8227, 0.8068, 0.5913], ["Hf", 0.291, 0.3849, 0.6482], ["Hf", 0.144, 0.3193, 0.7733], ["O", 0.1167, 0.4607, 0.6433], ["O", 0.3393, 0.622, 0.7742], ["O", 0.5772, 0.5837, 0.4964], ["O", 0.7183, 0.8989, 0.663], ["O", 0.8679, 0.4148, 0.9574], ["Hf", 0.7382, 0.0073, 0.7691], ["O", 0.3876, 0.5258, 0.6692], ["Hf", 0.6386, 0.9941, 0.881], ["O", 0.0075, 0.0572, 0.8885], ["O", 0.5831, 0.2342, 0.867], ["O", 0.0546, 0.2581, 0.8315], ["O", 0.6365, 0.416, 0.9364], ["O", 0.2755, 0.0297, 0.5654], ["O", 0.8316, 0.0898, 0.718], ["Hf", 0.8991, 0.1457, 0.8511], ["O", 0.7061, 0.052, 0.5615], ["O", 0.1078, 0.1001, 0.4752], ["Ga", 0.1669, 0.1575, 0.6977], ["Hf", 0.6889, 0.0564, 0.6279], ["O", 0.7952, 0.6333, 0.9004], ["O", 0.6235, 0.265, 0.7439], ["Hf", 0.7778, 0.5999, 0.7476], ["O", 0.0232, 0.19, 0.6628], ["O", 0.8256, 0.3386, 0.6007], ["O", 0.6151, 0.1772, 0.9701], ["O", 0.6007, 0.5978, 0.7463], ["O", 0.2335, 0.8908, 0.8934], ["O", 0.6858, 0.8186, 0.8814], ["Hf", 0.8383, 0.928, 0.5449], ["O", 0.6891, 0.2028, 0.6631], ["O", 0.0085, 0.2446, 0.5613], ["O", 0.4513, 0.7262, 0.5695], ["Hf", 0.3515, 0.6695, 0.6257], ["Ga", 0.5631, 0.2886, 0.6885], ["O", 0.495, 0.1912, 0.5729], ["Ga", 0.4858, 0.8984, 0.7924], ["O", 0.8715, 0.0608, 0.6238], ["O", 0.2151, 0.1556, 0.7597], ["O", 0.0867, 0.0125, 0.7126], ["Hf", 0.291, 0.7364, 0.9293], ["O", 0.6251, 0.116, 0.4752], ["Ga", 0.0607, 0.5695, 0.6031], ["O", 0.2856, 0.5565, 0.9505], ["O", 0.7645, 0.1178, 0.9003], ["Hf", 0.6705, 0.3392, 0.812], ["O", 0.7331, 0.6429, 0.679], ["O", 0.8275, 0.9807, 0.8293], ["Hf", 0.1628, 0.33, 0.8781], ["O", 0.076, 0.3011, 0.9317], ["Hf", 0.4658, 0.5035, 0.9312], ["O", 0.8382, 0.8682, 0.7537], ["Hf", 0.888, 0.3922, 0.5371], ["O", 0.3035, 0.8503, 0.62], ["O", 0.0787, 0.7051, 0.7959], ["Hf", 0.8594, 0.4705, 0.8915], ["O", 0.0008, 0.8663, 0.6603], ["O", 0.3376, 0.4749, 0.5012], ["O", 0.414, 0.3839, 0.9813], ["O", 0.8855, 0.9087, 0.4781], ["O", 0.7125, 0.4892, 0.8446], ["Ga", 0.5479, 0.5848, 0.6902], ["O", 0.4707, 0.6879, 0.945], ["Hf", 0.3473, 0.8606, 0.5474], ["Ga", 0.1962, 0.9895, 0.7723], ["O", 0.9157, 0.6006, 0.6279], ["O", 0.7592, 0.2707, 0.5136], ["O", 0.2062, 0.3199, 0.7022], ["Hf", 0.1273, 0.1199, 0.5411], ["O", 0.9174, 0.8411, 0.9607], ["O", 0.2904, 0.1815, 0.8648], ["Hf", 0.0621, 0.9165, 0.92], ["O", 0.2682, 0.2525, 0.5988], ["O", 0.2461, 0.2489, 0.5102], ["Hf", 0.6563, 0.6687, 0.8459], ["O", 0.8498, 0.4027, 0.6816], ["Hf", 0.2109, 0.5788, 0.5275], ["O", 0.4225, 0.2527, 0.6611], ["Ga", 0.0934, 0.652, 0.8548], ["Hf", 0.1846, 0.8799, 0.6727], ["Hf", 0.7528, 0.4925, 0.6291], ["O", 0.9857, 0.3148, 0.7418], ["O", 0.1277, 0.7469, 0.9547], ["O", 0.9996, 0.7838, 0.8713], ["O", 0.2574, 0.6447, 0.8677], ["Hf", 0.6401, 0.6519, 0.5478], ["O", 0.7824, 0.5315, 0.5555], ["O", 0.5152, 0.329, 0.5079], ["Ga", 0.6159, 0.1896, 0.5301], ["O", 0.6137, 0.4373, 0.6709], ["Ga", 0.5583, 0.8763, 0.6829], ["O", 0.7894, 0.19, 0.7932], ["O", 0.0535, 0.4965, 0.5485], ["O", 0.6791, 0.9359, 0.9484], ["O", 0.8157, 0.3086, 0.867], ["Ga", 0.3244, 0.0111, 0.8673], ["O", 0.5694, 0.9321, 0.7388], ["O", 0.7244, 0.7917, 0.5148], ["O", 0.7821, 0.4268, 0.7664], ["O", 0.4694, 0.0047, 0.8934], ["O", 0.1212, 0.6034, 0.4698], ["O", 0.5066, 0.5738, 0.8713], ["Hf", 0.9425, 0.8381, 0.8084], ["O", 0.9465, 0.6214, 0.7162], ["O", 0.2331, 0.4122, 0.8206], ["O", 0.1865, 0.6689, 0.5864], ["Hf", 0.3722, 0.5358, 0.8283], ["O", 0.1395, 0.0159, 0.9646], ["O", 0.0609, 0.9653, 0.8027], ["O", 0.4825, 0.3811, 0.8122], ["O", 0.8012, 0.687, 0.8045], ["Ga", 0.6753, 0.2554, 0.9186], ["Ga", 0.9333, 0.2184, 0.6144], ["O", 0.4512, 0.9348, 0.5054], ["O", 0.031, 0.5006, 0.8717], ["O", 0.2387, 0.8565, 0.7359], ["Hf", 0.8064, 0.2719, 0.726], ["Hf", 0.8516, 0.764, 0.6528], ["O", 0.209, 0.6961, 0.6774], ["Hf", 0.3697, 0.3344, 0.5464], ["O", 0.9207, 0.4017, 0.4752], ["O", 0.3378, 0.966, 0.808], ["Hf", 0.1939, 0.6698, 0.746], ["O", 0.0062, 0.9909, 0.5485], ["O", 0.3518, 0.8564, 0.9783], ["O", 0.3546, 0.3998, 0.8905], ["Hf", 0.0154, 0.4626, 0.6987], ["Ga", 0.9484, 0.0326, 0.6798], ["O", 0.6082, 0.5819, 0.6066], ["Hf", 0.3762, 0.1067, 0.6174], ["O", 0.5146, 0.0002, 0.6416]]}, "structure_after_r2scan": {"lattice_angstrom": [[11.115, 0.0, 0.0], [0.0, 11.115, 0.0], [0.0, 0.0, 30.734]], "sites_fractional": [["Ga", 0.0045, 0.9966, 0.4431], ["Ga", 0.2126, 0.2152, 0.4513], ["Ga", 0.0183, 0.4909, 0.4435], ["Ga", 0.2266, 0.7123, 0.447], ["Ga", 0.5197, 0.9965, 0.4514], ["Ga", 0.7406, 0.2332, 0.4524], ["Ga", 0.5001, 0.4562, 0.4756], ["Ga", 0.7766, 0.7946, 0.4473], ["P", 0.1383, 0.3655, 0.4023], ["As", 0.3725, 0.1166, 0.4106], ["P", 0.1284, 0.8642, 0.4059], ["As", 0.3887, 0.6107, 0.4119], ["P", 0.6199, 0.3737, 0.4139], ["As", 0.8762, 0.1302, 0.4038], ["P", 0.627, 0.8753, 0.403], ["As", 0.8745, 0.6263, 0.4097], ["Ga", 0.0067, 0.2526, 0.3595], ["Ga", 0.2475, 0.9976, 0.3616], ["Ga", 0.0012, 0.7453, 0.3609], ["Ga", 0.2571, 0.5048, 0.3618], ["Ga", 0.5018, 0.2501, 0.3647], ["Ga", 0.7461, 0.0032, 0.3597], ["Ga", 0.4989, 0.7428, 0.3626], ["Ga", 0.7398, 0.4996, 0.3647], ["P", 0.125, 0.125, 0.3164], ["As", 0.375, 0.375, 0.3164], ["P", 0.125, 0.625, 0.3164], ["As", 0.375, 0.875, 0.3164], ["P", 0.625, 0.125, 0.3164], ["As", 0.875, 0.375, 0.3164], ["P", 0.625, 0.625, 0.3164], ["As", 0.875, 0.875, 0.3164], ["Ga", 0.0044, 0.0, 0.2712], ["Ga", 0.2456, 0.25, 0.2712], ["Ga", 0.0044, 0.5, 0.2712], ["Ga", 0.2456, 0.75, 0.2712], ["Ga", 0.5044, 0.0, 0.2712], ["Ga", 0.7456, 0.25, 0.2712], ["Ga", 0.5044, 0.5, 0.2712], ["Ga", 0.7456, 0.75, 0.2712], ["P", 0.125, 0.375, 0.226], ["As", 0.375, 0.125, 0.226], ["P", 0.125, 0.875, 0.226], ["As", 0.375, 0.625, 0.226], ["P", 0.625, 0.375, 0.226], ["As", 0.875, 0.125, 0.226], ["P", 0.625, 0.875, 0.226], ["As", 0.875, 0.625, 0.226], ["Ga", 0.0044, 0.25, 0.1808], ["Ga", 0.2456, 0.0, 0.1808], ["Ga", 0.0044, 0.75, 0.1808], ["Ga", 0.2456, 0.5, 0.1808], ["Ga", 0.5044, 0.25, 0.1808], ["Ga", 0.7456, 0.0, 0.1808], ["Ga", 0.5044, 0.75, 0.1808], ["Ga", 0.7456, 0.5, 0.1808], ["P", 0.125, 0.125, 0.1356], ["As", 0.375, 0.375, 0.1356], ["P", 0.125, 0.625, 0.1356], ["As", 0.375, 0.875, 0.1356], ["P", 0.625, 0.125, 0.1356], ["As", 0.875, 0.375, 0.1356], ["P", 0.625, 0.625, 0.1356], ["As", 0.875, 0.875, 0.1356], ["Ga", 0.9965, 0.0099, 0.0881], ["Ga", 0.2438, 0.2468, 0.0884], ["Ga", 0.0104, 0.4992, 0.0914], ["Ga", 0.2448, 0.7481, 0.0933], ["Ga", 0.5001, 0.0031, 0.0903], ["Ga", 0.7524, 0.2465, 0.0881], ["Ga", 0.5065, 0.5013, 0.0923], ["Ga", 0.7436, 0.7554, 0.0885], ["P", 0.1217, 0.3767, 0.0421], ["As", 0.3742, 0.124, 0.0418], ["P", 0.1262, 0.8772, 0.0521], ["As", 0.3759, 0.6256, 0.0493], ["P", 0.6343, 0.3839, 0.0482], ["As", 0.871, 0.136, 0.0312], ["P", 0.6157, 0.8835, 0.0427], ["As", 0.8883, 0.6293, 0.0475], ["Ga", 0.9793, 0.3061, 0.9879], ["Ga", 0.2528, 0.9745, 0.0024], ["Ga", 0.013, 0.7626, 0.0037], ["Ga", 0.2748, 0.4785, 0.0041], ["Ga", 0.5092, 0.2647, 0.0052], ["Ga", 0.6941, 0.0382, 0.9923], ["Ga", 0.4796, 0.7612, 0.9999], ["Ga", 0.7546, 0.51, 0.0039], ["Ga", 0.4033, 0.2797, 0.853], ["O", 0.4913, 0.7191, 0.8125], ["O", 0.1329, 0.4666, 0.7487], ["O", 0.6859, 0.6497, 0.9804], ["O", 0.4761, 0.7198, 0.6795], ["Hf", 0.7541, 0.7644, 0.9395], ["O", 0.2668, 0.7335, 0.5073], ["O", 0.1993, 0.0613, 0.6647], ["O", 0.3159, 0.4447, 0.5846], ["O", 0.5733, 0.975, 0.8176], ["O", 0.8183, 0.7899, 0.5778], ["Hf", 0.2786, 0.3711, 0.6465], ["Hf", 0.1352, 0.3046, 0.7835], ["O", 0.11, 0.4524, 0.6433], ["O", 0.3007, 0.6297, 0.7689], ["O", 0.5617, 0.5762, 0.5087], ["O", 0.7012, 0.8931, 0.6561], ["O", 0.8614, 0.4269, 0.965], ["Hf", 0.7145, 0.996, 0.7739], ["O", 0.3577, 0.5216, 0.6717], ["Hf", 0.6141, 0.9731, 0.8825], ["O", 0.975, 0.0517, 0.8951], ["O", 0.5662, 0.2506, 0.8556], ["O", 0.041, 0.2577, 0.8384], ["O", 0.6188, 0.4056, 0.93], ["O", 0.2682, 0.999, 0.5663], ["O", 0.768, 0.0774, 0.7156], ["Hf", 0.8786, 0.1375, 0.8537], ["O", 0.7076, 0.041, 0.5563], ["O", 0.1024, 0.0974, 0.4767], ["Ga", 0.1042, 0.1571, 0.7019], ["Hf", 0.6526, 0.0627, 0.6197], ["O", 0.7827, 0.6285, 0.8968], ["O", 0.6116, 0.269, 0.7391], ["Hf", 0.7836, 0.5695, 0.7467], ["O", 0.9639, 0.2386, 0.6724], ["O", 0.8205, 0.3499, 0.5999], ["O", 0.6105, 0.1752, 0.9676], ["O", 0.592, 0.5304, 0.7527], ["O", 0.2205, 0.8886, 0.8937], ["O", 0.6476, 0.7952, 0.8831], ["Hf", 0.8375, 0.9237, 0.5368], ["O", 0.6674, 0.2138, 0.6505], ["O", 0.0027, 0.2281, 0.5673], ["O", 0.4242, 0.7439, 0.5845], ["Hf", 0.3231, 0.6935, 0.6375], ["Ga", 0.5491, 0.2816, 0.6838], ["O", 0.5045, 0.1536, 0.5769], ["Ga", 0.464, 0.8703, 0.7919], ["O", 0.844, 0.0618, 0.6263], ["O", 0.1848, 0.1388, 0.7594], ["O", 0.0175, 0.0163, 0.7085], ["Hf", 0.2814, 0.7298, 0.9305], ["O", 0.6276, 0.1103, 0.4721], ["Ga", 0.0541, 0.5637, 0.6044], ["O", 0.2686, 0.5493, 0.9494], ["O", 0.727, 0.1061, 0.8935], ["Hf", 0.6222, 0.3589, 0.8012], ["O", 0.7292, 0.6356, 0.6873], ["O", 0.8016, 0.9622, 0.8343], ["Hf", 0.1471, 0.3435, 0.8846], ["O", 0.0678, 0.301, 0.938], ["Hf", 0.456, 0.4906, 0.93], ["O", 0.8331, 0.8754, 0.7553], ["Hf", 0.9014, 0.376, 0.5349], ["O", 0.2864, 0.8709, 0.6414], ["O", 0.049, 0.6932, 0.8007], ["Hf", 0.841, 0.4612, 0.8987], ["O", 0.9512, 0.8419, 0.6606], ["O", 0.3405, 0.4474, 0.5015], ["O", 0.4093, 0.386, 0.9841], ["O", 0.8884, 0.9083, 0.4721], ["O", 0.6971, 0.4721, 0.8453], ["Ga", 0.5116, 0.5634, 0.7007], ["O", 0.4604, 0.6749, 0.9461], ["Hf", 0.3571, 0.8527, 0.5415], ["Ga", 0.1758, 0.981, 0.7796], ["O", 0.9075, 0.5861, 0.6295], ["O", 0.7674, 0.2578, 0.5126], ["O", 0.1802, 0.3047, 0.6976], ["Hf", 0.1262, 0.1106, 0.5439], ["O", 0.9088, 0.8374, 0.9626], ["O", 0.2722, 0.1763, 0.856], ["Hf", 0.0525, 0.9156, 0.9224], ["O", 0.2575, 0.2187, 0.5967], ["O", 0.2494, 0.2272, 0.5107], ["Hf", 0.6419, 0.6482, 0.8451], ["O", 0.8246, 0.4127, 0.6936], ["Hf", 0.2217, 0.5578, 0.531], ["O", 0.4026, 0.2365, 0.6623], ["Ga", 0.0725, 0.6477, 0.8595], ["Hf", 0.1305, 0.8833, 0.6784], ["Hf", 0.7435, 0.4755, 0.6384], ["O", 0.982, 0.286, 0.7494], ["O", 0.1203, 0.7457, 0.9565], ["O", 0.9802, 0.7809, 0.8754], ["O", 0.2395, 0.6477, 0.8678], ["Hf", 0.6896, 0.6475, 0.5419], ["O", 0.8115, 0.5283, 0.5354], ["O", 0.5248, 0.3151, 0.5142], ["Ga", 0.6197, 0.1758, 0.5285], ["O", 0.5797, 0.4401, 0.6652], ["Ga", 0.5515, 0.8664, 0.6841], ["O", 0.7745, 0.1708, 0.7935], ["O", 0.0614, 0.4828, 0.5509], ["O", 0.6738, 0.9278, 0.9475], ["O", 0.8194, 0.2928, 0.8827], ["Ga", 0.3092, 0.0107, 0.8672], ["O", 0.5558, 0.9112, 0.741], ["O", 0.7221, 0.7928, 0.5039], ["O", 0.786, 0.4034, 0.7733], ["O", 0.4499, 0.0133, 0.896], ["O", 0.1284, 0.5895, 0.4729], ["O", 0.4866, 0.5598, 0.8694], ["Hf", 0.9225, 0.835, 0.8116], ["O", 0.9589, 0.5874, 0.7246], ["O", 0.2107, 0.4254, 0.8266], ["O", 0.1887, 0.6556, 0.5899], ["Hf", 0.3513, 0.5564, 0.8236], ["O", 0.1346, 0.0163, 0.9652], ["O", 0.0377, 0.9683, 0.8098], ["O", 0.4371, 0.3892, 0.806], ["O", 0.7761, 0.6787, 0.7999], ["Ga", 0.6571, 0.2513, 0.9106], ["Ga", 0.9079, 0.2143, 0.6174], ["O", 0.4637, 0.9219, 0.5004], ["O", 0.0152, 0.4974, 0.8801], ["O", 0.174, 0.8535, 0.74], ["Hf", 0.806, 0.2535, 0.7315], ["Hf", 0.8085, 0.7415, 0.6405], ["O", 0.1681, 0.6982, 0.6793], ["Hf", 0.3721, 0.3033, 0.5484], ["O", 0.9514, 0.3709, 0.4749], ["O", 0.3207, 0.948, 0.8088], ["Hf", 0.1394, 0.6519, 0.7451], ["O", 0.0033, 0.9818, 0.5481], ["O", 0.3475, 0.8526, 0.9776], ["O", 0.3383, 0.3762, 0.8964], ["Hf", 0.0176, 0.4209, 0.6993], ["Ga", 0.8739, 0.9884, 0.6815], ["O", 0.6753, 0.6199, 0.6067], ["Hf", 0.3397, 0.07, 0.6256], ["O", 0.4979, 0.9943, 0.6479]]}, "definitions": "The barrier for holes is the channel's valence edge less the insulator's, and that for electrons is the insulator's conduction edge less the channel's. By our own rule, the glass's valence edge passes over one filled level for every 20 anions, which in oxides usually puts it 0.2 to 0.7 eV under the highest, and with nitrogen can put it further. Its conduction edge passes over up to as many empty levels that are spread over fewer than ten atoms.", "run_times": ["r²SCAN and HSE06 on the channel's crystal in our DFT code (8 atoms): 49 s on 16 vCPUs (AMD EPYC).", "melt, quench and vibrations of the glass with PET-MAD, 6 runs (114 atoms): 1,248 to 3,515 s each on 4 vCPUs (AMD EPYC, Intel Xeon).", "r²SCAN relaxation of the glass in our DFT code, 6 runs (114 atoms): 141 to 385 s each on 16 vCPUs (AMD EPYC).", "levels of the glass in our DFT code, once with HSE06 and twice with dielectric-dependent PBE0, 6 runs (114 atoms): 635 to 1,113 s each on 16 vCPUs (AMD EPYC, Intel Xeon).", "melt and quench of the insulator on the channel with PET-MAD, 10 runs (231 atoms): 553 to 1,708 s each on 16 vCPUs (AMD EPYC, Intel Xeon).", "r²SCAN relaxation of the stack in our DFT code, 10 runs (231 atoms): 288 to 601 s each on 16 vCPUs (AMD EPYC, Intel Xeon)."]}